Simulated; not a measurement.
{"formula": "RbLaI4", "space_group": "C2/c", "property": "Bader charges", "method": {"name": "r²SCAN+rVV10, with Bader's analysis of the density", "program": "our DFT code", "known_error": "In our tests on over 100 crystals, our DFT code's and VASP's mean charges of an element differed by 0.01 e in the median, and by about 0.3 e at most, in perchlorates, where our DFT code's match a calculation with all the electrons."}, "notes": ["A Bader charge is not an oxidation state: in a salt it's usually smaller, and in an alloy it also counts how the atoms share the space.", "Our own script averages the atoms' charges, and gives any maximum of the density on a bond between two like atoms of a non-metal or metalloid to those atoms.", "The values leave out spin–orbit coupling.", "The remaining notes are on the crystal's structure and ground state.", "The gap of a halide in r²SCAN+rVV10 is typically 25 to 35% too narrow, by our tests.", "With spin–orbit coupling a gap in r²SCAN+rVV10 is usually too narrow, so it needn't be nearer the real one than the gap without."], "values": {"mean_charges_e": {"Rb": 0.85, "La": 1.89, "I": -0.68}, "mean_basin_volumes_Å3": {"Rb": 29.9, "La": 23.1, "I": 56.0}}, "structure": {"cell": {"a": 11.491, "b": 17.155, "c": 8.052, "beta": 117.18}, "sites": [["Rb", "4e", 0, 0.2509, 0.25], ["La", "4e", 0, 0.9274, 0.25], ["I", "8f", 0.1705, 0.0661, 0.1948], ["I", "8f", 0.1914, 0.1938, 0.7296]], "relaxed_in": "r²SCAN+rVV10", "starting_structure": "a calculated one from the Alexandria database"}, "ground_state": {"method": "r²SCAN+rVV10", "program": "our DFT code", "energy_above_hull_meV_per_atom": 113, "magnetic_order": "none"}, "notes_on_the_results": {"notes": ["The basins leave out 22% of the cell, where the density is under 0.001 electrons per bohr³."]}, "run_times": {"this_property": ["Our DFT code, r²SCAN+rVV10 single point with Bader charges (12 atoms, 60 k-points): 37 s on 16 vCPUs (Intel Xeon)."]}}